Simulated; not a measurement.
{"formula": "Sm2US5", "space_group": "Pnma", "property": "magnetic ground state among collinear orders", "method": {"name": "r²SCAN", "program": "our DFT code", "known_error": "On compounds of Ce, Yb and the actinides in our tests, it told rightly whether a magnet has a net moment or is an antiferromagnet in 29 of 41, and gave moments to 30 of 43 that have no magnetic order."}, "notes": ["The moments are spins alone, and a site's is that within a sphere whose radius is about 0.4 of its atom's shortest bond.", "A label such as S4 counts that element's sites, in the structure's order.", "The values with spin–orbit coupling rest on a further run, with no atom moved and the spins started along c. All the others leave it out. That run, and the one without it on the same k-points, are VASP's in r²SCAN, since our DFT code can't add it with our PAW files that hold 4f electrons in the core. VASP's hold them there too.", "Sm is calculated as trivalent, with its 4f electrons held in the core, so their moment and levels are left out. Its PAW file is pslibrary's, regenerated with an added f projector that was set by agreement with VASP.", "Sm's empty 4f level may really lie below the conduction band, and narrow the gap.", "A partly filled 5f shell has several states in r²SCAN, and a calculation can end in one that is up to 0.1 eV per atom above the lowest, with another gap and another ranking of the magnetic orders.", "The moments on uranium are the spins alone, without the orbital moment, which opposes the spin and is usually as large or larger. The real moments on uranium, and their order, may be quite different, or they may vanish.", "r²SCAN puts the filled 5f levels of uranium too high and the empty ones too low, so the real gap may be much wider than r²SCAN's.", "The ground state's band edges weren't searched for again with spin–orbit coupling, so its gap with that may be too wide. The ground state's two gaps alone don't show whether spin–orbit coupling has inverted the bands.", "With spin–orbit coupling a gap in r²SCAN is usually too narrow, unless the bands are inverted, so it needn't be nearer the real one than the gap without.", "The ground state's values with spin–orbit coupling are our DFT code's without it, plus the changes that VASP finds in r²SCAN, since our DFT code can't add it with our PAW files that hold 4f electrons in the core."], "caution": "Some of these results are doubtful; see the notes after them.", "values": {"magnetic_order_without_4f_moments": "ferromagnetic", "kind_of_order_is_decided_in_this_method": false, "net_moment_without_4f_moments_μB_per_formula_unit": 2.0, "magnetisation_without_4f_moments_T": 0.13, "site_moments_without_4f_moments_μB": {"U": 1.85, "S4": -0.04}, "with_spin_orbit": {"sizes_of_spin_moments_without_4f_moments_μB": {"U": 1.76}, "net_spin_moment_without_4f_moments_μB_per_formula_unit": 1.88}, "without_it_on_the_same_k_points": {"sizes_of_spin_moments_without_4f_moments_μB": {"U": 1.85}, "net_spin_moment_without_4f_moments_μB_per_formula_unit": 2.0}, "list_of_orders": [{"order": "spins opposed in none of the U–U pairs at 4.19 Å, all at 6.47 Å and none at 7.49 Å", "energy_meV_per_magnetic_atom": -0.3}, {"order": "spins opposed in none of the U–U pairs at 4.19 Å, half at 6.47 Å and none at 7.49 Å", "energy_meV_per_magnetic_atom": -0.3}, {"order": "parallel spins", "energy_meV_per_magnetic_atom": 0}, {"order": "spins opposed in none of the U–U pairs at 4.19 Å, half at 6.47 Å and all at 7.49 Å", "energy_meV_per_magnetic_atom": 0.1}, {"order": "spins opposed in all of the U–U pairs at 4.19 Å, none at 6.47 Å and none at 7.49 Å", "energy_meV_per_magnetic_atom": 11.1}]}, "structure": {"cell": {"a": 11.834, "b": 8.061, "c": 7.486}, "sites": [["Sm", "8d", 0.1779, 0.0006, 0.0181], ["U", "4c", 0.4893, 0.25, 0.0749], ["S", "4c", 0.2153, 0.25, 0.2993], ["S", "4c", 0.3148, 0.25, 0.8272], ["S", "4c", 0.4995, 0.25, 0.4585], ["S", "8d", 0.0982, 0.0425, 0.6605]], "relaxed_in": "r²SCAN", "starting_structure": "a calculated one from the Materials Project"}, "ground_state": {"method": "r²SCAN", "program": "our DFT code", "energy_above_hull_meV_per_atom": 0}, "notes_on_the_results": {"notes": ["By their coarse meshes of k-points, the list's energies can be several meV off.", "The magnetic order is undecided, since the lowest states are too close to rank with confidence. One of them has opposed spins and no net moment, and the values are for another.", "This is the lowest state found from 15 collinear starts. The list's distances and energies, per U, are from rougher runs with fewer k-points, on the structure relaxed from parallel spins. With the full k-points, and relaxed only where that promised a gain, the best other state lies within 0.1 meV per U of it. The gap depends on the order: in r²SCAN and on the same k-points, another state, with opposed spins and no net moment, has a gap that is 0.10 eV wider. The list leaves out further states, from +6.6 up."]}}